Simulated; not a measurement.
{"formula": "AlNbO4", "space_group": "C2/m", "property": "point defect", "of": {"defect": "W on Nb's site"}, "method": {"name": "DD-RSH-CAM supercell at one k-point, with the atoms held where r²SCAN left them after a search in PBEsol, and corrected for its size", "program": "VASP 6.6.1, with our DFT code for the band gap and the permittivities, and pydefect 0.10.1 for the correction", "known_error": "Seventeen donors' levels were 0.19 eV from measured ones on average, but the six deeper than 0.1 eV were 0.4 off and the worst 1.7."}, "notes": ["Charges from +1 to −1 were calculated, in a supercell of 96 atoms whose images lie 10.0 Å apart. There, at one mean-value k-point, away from Γ, VASP relaxed eleven defect structures with PBEsol, and then, with r²SCAN, the best at each charge that the defect held. A relaxation stops, often at its first step in the second functional, once it is predicted to gain under 4 meV more in the first or 8 meV in the second, and that gain is counted. One that runs out of steps may have up to 50 meV left. The size correction (after Kumagai and Oba) uses a static permittivity of 8.0 to 14.4 by axis.", "Only the nearest neighbours are listed, so longer bonds may be left out.", "The remaining notes are on the crystal's structure and ground state.", "A crystal with this formula and space group has been made, but this one began from another, predicted structure, and needn't have the same arrangement of atoms.", "In a wide-gap oxide of Ti, V, Nb, Ta, Mo or W, the gap in r²SCAN is typically 0 to 15% below the measured edge of absorption, by our tests."], "caution": "Some of these results are doubtful; see the notes after them.", "structure": {"cell": {"a": 11.828, "b": 3.769, "c": 6.611, "beta": 105.91}, "sites": [["Al", "4i", 0.0994, 0, 0.1814], ["Nb", "4i", 0.1905, 0, 0.7521], ["O", "4i", 0.0624, 0, 0.8778], ["O", "4i", 0.1291, 0, 0.4748], ["O", "4i", 0.2659, 0, 0.1721], ["O", "4i", 0.3651, 0, 0.8056]], "relaxed_in": "r²SCAN", "starting_structure": "a calculated one from the Materials Project"}, "values": {"host_band_gap_eV": 6.23, "stable_charges": [1, 0], "transition_levels": [{"charges": "+1/0", "above_valence_band_eV": 3.99, "below_conduction_band_eV": 2.24}]}, "ground_state": {"method": "r²SCAN", "program": "our DFT code", "energy_above_hull_meV_per_atom": 51, "magnetic_order": "none"}, "notes_on_the_results": {"notes": ["VASP then ran DD-RSH-CAM on three of the defect's structures and on the perfect cell, with the atoms held. Those are the states that were stable in r²SCAN or might become so, with any other spin that lay lowest in PBEsol but that neither of the two could hold, and the hybrid hasn't tested any other charge. The valence-band top is the perfect cell's highest level, moved by r²SCAN's step from its k-point to the true top, and the gap of 6.2 eV is DD-RSH-CAM's by our DFT code. DD-RSH-CAM's share of exact exchange falls from 100% at short range to 26% at long range, which is the inverse of the crystal's electronic permittivity, and is half way between at 0.3 Å. Where a band edge is made of d levels whose shell isn't full, DD-RSH-CAM's gap can be far too wide: by 1 to 3 eV in the monoxides from MnO to NiO (Liu et al., 2020, J. Phys.: Condens. Matter 32, 015502). In our tests it is 0.7 eV too wide in TiO₂, whose shell is empty, and in LiCoO₂, whose cobalt has no moment, it is 6.5 eV where HSE06 gives 4.2.", "As the Fermi level rises through the gap, the defect's charge goes from +1 to 0. (+1/0) lies 3.99 eV above the valence-band top and 2.24 eV below the conduction-band bottom. No negative state was found to be stable in the gap (though the crossing (0/−1) lies only 0.28 eV inside the conduction band).", "Counting from the valence-band top, the study from r²SCAN's energies, in HSE06's gap of 4.7 eV, has (+1/0) at 3.47 eV. That puts (+1/0) 1.20 eV below HSE06's conduction-band bottom.", "At a charge of +1, it has 5 O at 1.74 to 1.93 Å, where Nb had 5 O at 1.78 to 2.00 Å. At a charge of 0, with one unpaired electron and 83% of the atoms' spin on one W, it has 5 O at 1.74 to 1.96 Å, where Nb had 5 O at 1.78 to 2.00 Å.", "At a charge of −1, DD-RSH-CAM leaves a force of 1.9 eV/Å, net of any in the perfect cell, on an atom of a localised state that misses being stable by 0.28 eV, so that state might gain up to some tenths of an eV by relaxing.", "Where W has a partly filled d or f shell, its levels are less sure, since its structures and spins come from semilocal functionals, and a hybrid too can misplace such a shell. At a charge of −1 the extra electrons spread widely from each of the search's usual starting structures that settled in PBEsol, whose conduction band lies too low. So four distorted starting structures were relaxed again at a k-point where that band lies 0.21 eV higher. None gave a settled structure with those electrons localised in the gap. A DX centre isn't ruled out.", "The remaining notes are on the crystal's structure and ground state.", "The crystal lies 51 meV per atom above another structure of this formula, one from the Materials Project in space group C2/m too but with its atoms arranged differently."]}, "run_times": {"this_property": ["Our DFT code, r²SCAN DFPT permittivity and Born charges with their ground state (12 atoms, 72 k-points, further k-points of its own for the field's response): 9 s on 16 vCPUs (AMD EPYC).", "Our DFT code, RPA@r²SCAN dielectric matrix at one q-point with its ground state (12 atoms, 4 k-points, 1,272 empty bands, 150 eV screening cutoff): 21 s on 16 vCPUs (Intel Xeon).", "Our DFT code, DD-RSH-CAM single point (12 atoms, 36 k-points): 22 s on 16 vCPUs (Intel Xeon).", "Our DFT code, DD-RSH-CAM's screened stand-in single point with band energies (12 atoms, 36 k-points, bands at 4 k-points): 47 s on 16 vCPUs (Intel Xeon).", "Our DFT code, r²SCAN single point (12 atoms, 72 k-points): 9 s on 4 vCPUs (AMD EPYC).", "Our DFT code, HSE06 single point with band energies (12 atoms, 36 k-points, bands at 4 k-points): 29 s on 16 vCPUs (AMD EPYC).", "Our DFT code, r²SCAN single point with band energies (12 atoms, 128 k-points, bands at 4 k-points): 12 s on 4 vCPUs (AMD EPYC).", "Our DFT code, r²SCAN DFPT Γ-point phonons, permittivity and Born charges with their ground state (12 atoms, 72 k-points, further k-points of its own for the field's response): 18 s on 16 vCPUs (AMD EPYC).", "pydefect, finite-size charge corrections, 13 runs: 2 to 4 s each on 4 vCPUs (AMD EPYC), summing to 34 s.", "Its runs, timed or not, include those on the perfect crystal, and the semilocal search for the defect's structures."]}}